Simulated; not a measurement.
{"reaction": "[WO2Cl2]2 → 2 WO2Cl2", "what": "Splitting the dimer of dichlorodioxotungsten, in the gas", "about": "Each species is calculated as one uncharged molecule in vacuum, in its lowest form found, whatever its form in a real solid, liquid or vapour. Molecules are chosen to fill series, and some have never been made.", "series": ["Splitting the dimer of MO2Cl2, in the gas"], "method": {"program": "The DFT code, in Gaussian basis sets, with all electrons and scalar relativity (X2C).", "structures": "Shapes, conformers and spins were searched with the learned potential OrbMol-v2. The lowest few of each spin were then relaxed in PBE0-D3(BJ), which also gave the harmonic vibrations. That used x2c-TZVPPall on C and H, and the energies' basis on other atoms.", "energies": "Single points on those structures, each with a search for lower electronic states, in x2c-TZVPPall (quadruple zeta from K on) with added diffuse functions, and with no counterpoise correction. Open shells are unrestricted, and so is a singlet where that lowers it. Each species has the spin that is lowest in ωB97M-V, which is the main method. ωB97M(2) is a double hybrid.", "CCSD(T)": "On restricted Hartree–Fock orbitals, in x2c-TZVPPall, plus MP2's change on going to x2c-QZVPPall with added diffuse functions. Hf to Hg instead have cc-pwCVTZ-PP and cc-pwCVQZ-PP, with core potentials. The valence is correlated, with any shells just under it, and the rest is frozen. It isn't extrapolated to a complete basis.", "thermal_terms": "An ideal gas at 1 bar, of rigid rotors with PBE0-D3(BJ)'s unscaled harmonic vibrations. The entropy of modes under about 100 cm⁻¹ is damped by Grimme's formula. Only one conformer counts, so entropies and free energies of floppy molecules are rough. All the methods share these terms, and the spin–orbit shift.", "charges_and_bond_orders": "Intrinsic charges and spin populations come from the DFT code's own form of intrinsic atomic orbitals, and bond orders are Wiberg–Mayer indices in similar orbitals.", "spin_orbit_coupling": "Its shift is that of self-consistent two-component PBE0, in a triple-zeta basis with spin–orbit core potentials on heavy atoms. A light degenerate radical has its first-order lowering instead, and a free F, Cl or Br atom has its hydride's shift plus that lowering (an atom's from the DFT code's built-in PBE atom)."}, "check_against_measurements": "This reaction counts as unchecked, as the check had too few cases like it. On 20 measured enthalpies of splitting dimers (halides of Li, Na, K, Al, Ga, In, Sn and Fe, and Al2Me6), ωB97M-V is off by a mean of 5 kJ/mol (3.1%), and passes the marks that were set beforehand.", "check_of_the_search": "Of 139 random reactions that were searched again, with 2.5 times the effort and other random starts, 0 of 263 species and 2 of 32 saddles came out over 4 kJ/mol lower. The largest fall in a barrier was 41 kJ/mol (13%). The reaction enthalpies moved by a mean of 0.1 kJ/mol (0.04%). That leaves out 1 whose repeat hadn't ended.", "products_less_reactants": {"enthalpy_at_298_K_kJ_per_mol": {"ωB97M-V": 60.2, "PBE0-D3(BJ)": 66.0, "r²SCAN-D4": 69.0, "ωB97M(2)": 48.8, "CCSD(T)": 48.0}, "agreement": "The 5 values agree on its sign. They span 21 kJ/mol, or 35% of ωB97M-V's.", "its_parts_kJ_per_mol": {"ωB97M-V electronic energy": 65.3, "spin–orbit shift": -0.8, "PBE0-D3(BJ) zero-point energy": -4.0, "heating to 298 K": -0.3}, "PBE0-D3(BJ)_entropy_at_298_K_J_per_mol_K": 195, "ωB97M-V_Gibbs_energy_at_1_bar_kJ_per_mol": {"298 K": 2, "500 K": -40, "700 K": -82}, "D3(BJ)_dispersion's_part_of_PBE0's_value_kJ_per_mol": 19.6}, "ceilings_on_the_rate": {"method": "A rough ceiling, as no path was searched: the equilibrium constant, times the rate at which the two products would rejoin if every collision of hard spheres 5 Å across did so, and at most kT/h. A barrier to rejoining, a change of spin or the need to line up makes the real rate lower, perhaps by powers of ten. It's the forward rate alone, in the high-pressure limit, so a small molecule at a reactor's pressure can be far slower, and a surface far faster. The rates aren't checked against measurements, and an error of 10 kJ/mol changes one 8-fold at 300 °C. The methods share their entropies, whose error can be tenfold too, and isn't in the spread.", "200 °C": {"log10_of_the_rate_per_s": {"ωB97M-V": 13.0, "PBE0-D3(BJ)": 12.4, "r²SCAN-D4": 12.0, "ωB97M(2)": 13.0, "CCSD(T)": 13.0}, "spread_across_methods_in_powers_of_ten": 0.9, "at the cap that kT/h sets": ["ωB97M-V", "ωB97M(2)", "CCSD(T)"]}, "300 °C": "In every method it's at the cap that kT/h sets, 10^13.1 per s, so the energies don't limit it.", "400 °C": "In every method it's at the cap that kT/h sets, 10^13.1 per s, so the energies don't limit it."}, "species": [{"species": "[WO2Cl2]2", "name": "dichlorodioxotungsten dimer", "formula": "Cl4O4W2", "spin": "singlet", "starts_relaxed": {"by the learned potential": 48, "by DFT, until clearly higher": 2}, "in_PBE0-D3(BJ)": {"bonds_to_the_centre": [{"ligand": "O", "count": 2, "binds": "bridging", "distances_Å": {"W–O": [1.912, 1.912]}, "sum_of_those_bonds'_orders": 1.59, "ligand's_intrinsic_charge_e": -0.72}, {"ligand": "O", "count": 2, "distances_Å": {"W–O": 1.671}, "bond_order": 1.91, "relaxed_force_constant_N_per_m": 988, "ligand's_intrinsic_charge_e": -0.46}, {"ligand": "Cl", "count": 4, "distances_Å": {"W–Cl": 2.271}, "bond_order": 0.91, "relaxed_force_constant_N_per_m": 254, "ligand's_intrinsic_charge_e": -0.29}], "angles_degrees": {"Cl–W–Cl": [92], "Cl–W–O": [87, 106, 148], "O–W–O": [77, 106]}, "distance_between_the_centres_Å": 2.995, "bond_order_between_the_centres": 0.05, "centre's_charge_e": {"intrinsic": 1.77, "Bader": 2.87}, "dipole_moment_D": 0.0, "highest_filled_level_eV": -9.49, "orbital_gap_eV": 4.97, "zero_point_energy_kJ_per_mol": 52.5, "entropy_at_298_K_J_per_mol_K": 492, "strongest_harmonic_infrared_bands_[cm⁻¹,km/mol]": [[381, 113], [401, 304], [600, 136], [745, 949], [1078, 204]], "atoms_Å": "W 0.000 0.000 0.000; O -1.124 -0.805 -1.321; O 0.699 -1.264 0.841; Cl 1.040 1.876 0.747; Cl -1.896 0.514 1.141; W -0.107 -0.616 -2.929; O 1.017 0.189 -1.608; O -0.807 0.647 -3.770; Cl -1.147 -2.493 -3.675; Cl 1.789 -1.129 -4.069"}}, {"species": "WO2Cl2", "name": "dichlorodioxotungsten", "formula": "Cl2O2W", "spin": "singlet", "starts_relaxed": {"by the learned potential": 16, "by DFT, until clearly higher": 3}, "in_PBE0-D3(BJ)": {"bonds_to_the_centre": [{"ligand": "O", "count": 2, "distances_Å": {"W–O": 1.687}, "bond_order": 1.84, "relaxed_force_constant_N_per_m": 936, "ligand's_intrinsic_charge_e": -0.53}, {"ligand": "Cl", "count": 2, "distances_Å": {"W–Cl": 2.245}, "bond_order": 0.9, "relaxed_force_constant_N_per_m": 306, "ligand's_intrinsic_charge_e": -0.31}], "angles_degrees": {"Cl–W–Cl": [113], "Cl–W–O": [109], "O–W–O": [107]}, "centre's_charge_e": {"intrinsic": 1.67, "Bader": 2.7}, "dipole_moment_D": 1.99, "highest_filled_level_eV": -9.7, "orbital_gap_eV": 6.4, "zero_point_energy_kJ_per_mol": 24.3, "entropy_at_298_K_J_per_mol_K": 344, "strongest_harmonic_infrared_bands_[cm⁻¹,km/mol]": [[168, 3], [236, 7], [433, 118], [1026, 164], [1073, 91]], "atoms_Å": "W 0.000 0.000 0.000; O -0.208 1.270 -1.090; O -0.888 0.390 1.380; Cl 2.172 -0.157 0.544; Cl -0.824 -1.885 -0.900"}}], "notes_on_the_results": {"remarks": ["The dimer is bridged by 2 O."]}, "run_times": ["search over shapes, conformers and spins, with the learned potential OrbMol-v2, 2 runs (5 to 10 atoms): 12 to 74 s each on 4 vCPUs (AMD EPYC).", "PBE0-D3(BJ) relaxations and vibrations, in the DFT code (10 atoms): 2,782 s on 8 vCPUs (AMD EPYC).", "single points in four functionals, with PBE0's charges and bond orders, in the DFT code (10 atoms): 231 s on 8 vCPUs (AMD EPYC).", "PBE0-D3(BJ) relaxations and vibrations, in the DFT code (5 atoms): 298 s on 4 vCPUs (AMD EPYC).", "single points in four functionals, with PBE0's charges and bond orders, in the DFT code (5 atoms): 52 s on 4 vCPUs (AMD EPYC).", "PBE0 single points without and with spin–orbit coupling, in the DFT code (10 atoms): 36 s on 8 vCPUs (AMD EPYC).", "CCSD(T) in a triple-zeta basis, and MP2 in a quadruple-zeta one, in the DFT code (10 atoms): 25 s on one H200.", "PBE0 single points without and with spin–orbit coupling, in the DFT code (5 atoms): 7 s on 4 vCPUs (AMD EPYC).", "CCSD(T) in a triple-zeta basis, and MP2 in a quadruple-zeta one, in the DFT code (5 atoms): 21 s on 16 vCPUs (AMD EPYC)."]}